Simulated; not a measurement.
{"title": "On β-ZrF₄(100), Hacac hands one acac to one Zr atom, and leaves with one of the surface's halogen atoms", "sort": "barrier of a ligand exchange", "process": "A model of a step in thermal atomic layer etching. Materials and reagents are varied systematically, so this pair needn't be a known or workable etch.", "equation": "F* + Hacac → acac* + HF", "notation": "A star marks what is bound to the surface. Each gas is the one written molecule, though some would condense or form dimers, as those of Al and Ga do strongly. acac is acetylacetonate.", "surface": "β-ZrF₄(100). The reacting atom is one of the top Zr atoms, chosen for its low coordination. It starts with 6 F as neighbours, of which 1 F is terminal. Only paths that hand the ligand to that atom were searched.", "series": [{"series": "On fluorides and fluorinated surfaces, Hacac hands one acac to a metal atom, and leaves with one of the surface's halogen atoms", "what_changes": "the surface", "here": "β-ZrF₄(100)"}, {"series": "On surfaces of ZrF₄, Hacac hands one acac to a metal atom, and leaves with one of the surface's halogen atoms", "what_changes": "the face or the site", "here": "β-ZrF₄(100)"}, {"series": "On β-ZrF₄(100), a reagent hands one acac to one Zr atom, and leaves with one of the surface's halogen atoms", "what_changes": "the reagent", "here": "Hacac"}, {"series": "On β-ZrF₄(100), HL hands one L to one Zr atom, and leaves with one of the surface's halogen atoms", "what_changes": "the ligand L", "here": "acac"}], "method": {"slab": "The slab was cut from the crystal, at r²SCAN+rVV10's lattice, as a stoichiometric and nonpolar one whose ending the learned potential PET-MAD chose. Both its sides were relaxed in r²SCAN+rVV10 before its lowest atoms were held. For this record DFT relaxed all but the 54 held atoms of the slab's 160 (Zr₃₂F₁₂₈), in a periodic cell of 12.59 by 12.59 Å at 75° (1.54 nm²) that is 30 Å high.", "dft": "Plane-wave PAW DFT, with a cutoff of 570 eV (around which the plane waves fade out), the Γ point alone, Gaussian smearing of 0.02 eV and a dipole correction. Each gas is one molecule in a box, at the same cutoff. Structures were converged on r²SCAN+rVV10's own forces, to 0.03 eV/Å unless a doubt says otherwise, by our optimiser, in which a learned potential only chooses the next point. Each energy is then a single point with a search for lower electronic states, magnetic ones included. The values in HSE06-D3(BJ), rev-vdW-DF2, RPBE and ωB97M-V are such single points on r²SCAN+rVV10's structures, and not those methods' own minima or saddles. RPBE has no dispersion term, so can put a state that dispersion binds, as it does a large adsorbed molecule, far too high.", "search": "Paths were searched with the potential PET-MAD (PET-MAD-S 1.6, learned from r²SCAN without spin), with D3(BJ) added. From 30 choices of reacting atoms it relaxed 224 poses with the bonds half made, tried to climb from 44 of them to saddles, and drove the bonds from 20 other starts, and found 9 paths, repeats included. The choices were of these sorts: H goes to a terminal F of the same Zr atom; H goes to a terminal F that isn't bonded to that Zr atom; H goes to a bridging F of the same Zr atom; H goes to a bridging F that isn't bonded to that Zr atom. 3 of the lowest paths were then tried in DFT. The record gives one that runs downhill from the gas if there is one, and otherwise the lowest, preferring those without side reactions. Each saddle has a negative curvature in DFT, and was followed down on both sides. A lower path, or another reaction altogether, may exist. Any barrier between the gas and the path's start wasn't searched for in DFT. Where a path's products lie above its saddle, it was ranked mostly by their energy in the potential. The potential also searched for deeper bound states, from about 30 starts in which the ligand had already passed. By the potential, none was deep enough for its rise to the products to exceed the path's largest.", "zero_point_terms": "They are harmonic, from the vibrations of 12 atoms at and around the reacting bonds, with all the others held. None is given for a value whose free molecule isn't wholly among those atoms.", "warnings": "The optimiser's points go through the program's interface for dynamics, which can warn of a trajectory's energy whenever the search jumps to an unrelated structure. A real change of electronic state at a given structure shows against its single point, and is then listed as a doubt."}, "known_errors": ["This sort missed our check against the temperatures at which chlorosilanes begin to exchange Cl for F on fluoride powders, which tests only an order. Over 14 cases, the path's highest point over the free reagent in r²SCAN+rVV10 put 16 of 22 like pairs (73%) in the measured order, where the mark was 75% and chance gives 50%. No other reagent or sort of surface was tested. Si(CH₃)₄, which doesn't react, lay above SiCl₄ on 5 of the 5 fluorides that have both values, where the mark was 5 of 6. No single step's measured barrier was found.", "A search with twice the effort and another seed led DFT to a highest saddle or a product over 0.1 eV lower in 8 of 28 repeated cases (by up to 1.19 eV), and to another sort of outcome in 3. On bare oxides alone, it found a lower one in 4 of 7. A finer k-mesh changed 14 cases' energies by 0.003 eV on average (0.4% of their mean size), and by at most 0.01.", "Molecules and crystals passed our check of the changes between like cases, against measured or tabulated enthalpies, which include the vibrations that these energies lack. r²SCAN+rVV10's mean errors, with their shares of the enthalpies' mean size, were 0.17 eV (5%) for 19 sublimations of halides, 0.10 eV (9%) for 13 gaseous dimers and adducts, 0.31 eV (33%) for 9 gas reactions that each exchange two to four F for Cl (half of it from InF₃ alone) and 0.33 eV (35%) for 4 reactions that form gaseous acetylacetonates. In the first two groups its values mostly lie above the enthalpies. On r²SCAN+rVV10's structures the four shares were 4, 8, 50 and 52% in HSE06-D3(BJ); 11, 10, 39 and 46% in rev-vdW-DF2; 43, 42, 41 and 53% in RPBE; 4, 5, 35 and 24% in ωB97M-V.", "Energies are electronic ones, extrapolated to no smearing, with no zero-point, thermal or entropy terms and no spin–orbit coupling. They hold for this slab and coverage, and the slab's size wasn't varied for this case."], "doubts": ["Some of these results are doubtful; see the notes after them."], "reacting_bonds": {"site_and_mechanism": "H goes to a terminal F of the same Zr atom", "bonds_to_form": ["O162–Zr25", "H161–F143"], "bonds_to_break": ["H161–O168"], "bonds_free_to_break_or_stay": ["F143–Zr25"]}, "outcome": "One saddle was found on the path. The step's largest rise is from the path's start to the products apart.", "values": [{"quantity": "barrier", "definition": "The energy of the saddle less that of the path's start.", "eV": {"r²SCAN+rVV10": 0.65, "HSE06-D3(BJ)": 0.67, "rev-vdW-DF2": 0.61, "RPBE": 0.68, "ωB97M-V": 0.7}, "agreement": "The slab's 4 methods with dispersion span 0.09 eV, or 14% of r²SCAN+rVV10's value.", "zero_point_term_to_add_eV": {"r²SCAN+rVV10": -0.12}}, {"quantity": "saddle's energy from the gas", "definition": "The energy of the saddle less that of the reactants apart. It's negative where the saddle lies below the gas's level.", "eV": {"r²SCAN+rVV10": -1.29, "HSE06-D3(BJ)": -1.07, "rev-vdW-DF2": -0.95, "RPBE": 0.43, "ωB97M-V": -1.29}, "agreement": "The slab's 4 methods with dispersion agree on the sign, and span 0.34 eV, or 26% of r²SCAN+rVV10's value. RPBE, without dispersion, has the opposite sign to r²SCAN+rVV10."}, {"quantity": "reverse barrier", "definition": "The energy of the saddle less that of the path's end.", "eV": {"r²SCAN+rVV10": 0.23, "HSE06-D3(BJ)": 0.24, "rev-vdW-DF2": 0.19, "RPBE": 0.19, "ωB97M-V": 0.28}, "agreement": "The slab's 4 methods with dispersion span 0.09 eV, or 39% of r²SCAN+rVV10's value.", "zero_point_term_to_add_eV": {"r²SCAN+rVV10": -0.07}}, {"quantity": "largest rise", "definition": "Each method's own largest rise from one state to a later one, between the reactants and the products, among the states that it calculated. In r²SCAN+rVV10 it's from the path's start to the products apart.", "eV": {"r²SCAN+rVV10": 0.94, "HSE06-D3(BJ)": 0.75, "rev-vdW-DF2": 0.78, "RPBE": 0.68, "ωB97M-V": 0.89}, "agreement": "The slab's 4 methods with dispersion span 0.19 eV, or 20% of r²SCAN+rVV10's value.", "zero_point_term_to_add_eV": {"r²SCAN+rVV10": -0.13}}, {"quantity": "adsorption energy", "definition": "The energy of the path's start less that of the reactants apart. It's negative where the gas binds, before it reacts. Only places near the reacting sites were searched.", "eV": {"r²SCAN+rVV10": -1.93, "HSE06-D3(BJ)": -1.74, "rev-vdW-DF2": -1.56, "RPBE": -0.25, "ωB97M-V": -1.98}, "agreement": "The slab's 4 methods with dispersion agree on the sign, and span 0.42 eV, or 22% of r²SCAN+rVV10's value. RPBE, without dispersion, has the same sign as r²SCAN+rVV10."}, {"quantity": "reaction energy", "definition": "The energy of the products apart less that of the reactants apart. It's negative where the step releases energy. The surface after was relaxed from this path's end, and may not be in its lowest form.", "eV": {"r²SCAN+rVV10": -0.99, "HSE06-D3(BJ)": -0.99, "rev-vdW-DF2": -0.77, "RPBE": 0.08, "ωB97M-V": -1.09}, "agreement": "The slab's 4 methods with dispersion agree on the sign, and span 0.32 eV, or 32% of r²SCAN+rVV10's value. RPBE, without dispersion, has the opposite sign to r²SCAN+rVV10."}, {"quantity": "reaction energy before anything leaves", "definition": "The energy of the path's end less that of the reactants apart.", "eV": {"r²SCAN+rVV10": -1.51, "HSE06-D3(BJ)": -1.31, "rev-vdW-DF2": -1.13, "RPBE": 0.24, "ωB97M-V": -1.56}, "agreement": "The slab's 4 methods with dispersion agree on the sign, and span 0.43 eV, or 28% of r²SCAN+rVV10's value. RPBE, without dispersion, has the opposite sign to r²SCAN+rVV10."}, {"quantity": "desorption energy of what leaves", "definition": "The energy of the products apart less that of the path's end. It includes the surface's relaxation afterwards, and no barrier to it was searched for.", "eV": {"r²SCAN+rVV10": 0.52, "HSE06-D3(BJ)": 0.32, "rev-vdW-DF2": 0.36, "RPBE": -0.15, "ωB97M-V": 0.47}, "agreement": "The slab's 4 methods with dispersion agree on the sign, and span 0.20 eV, or 38% of r²SCAN+rVV10's value. RPBE, without dispersion, has the opposite sign to r²SCAN+rVV10.", "zero_point_term_to_add_eV": {"r²SCAN+rVV10": -0.08}}, {"quantity": "reaction energy once the surface has settled", "definition": "The same equation's energy, with the surface after in the lowest form that a separate search found for the ligand on that atom. It was relaxed by DFT, at a cutoff of 570 eV throughout, and no path to it was calculated. This record's doubts don't cover that form.", "eV": {"r²SCAN+rVV10": -1.09, "rev-vdW-DF2": -0.87, "RPBE": 0.03, "HSE06-D3(BJ)": -1.1, "ωB97M-V": -1.19}, "agreement": "The slab's 4 methods with dispersion agree on the sign, and span 0.32 eV, or 29% of r²SCAN+rVV10's value."}], "rate_constants": {"about": "log₁₀ of rates in s⁻¹ over one saddle at one site, by harmonic transition-state theory. Each takes its method's energies, and r²SCAN+rVV10's quantum vibrations of the atoms that the zero-point terms cover, with those under 50 cm⁻¹ raised to that. The spread is that of the methods with dispersion. It isn't the whole error, since tunnelling, other paths, anharmonic motion and the other atoms' entropy are left out. None is given where a barrier is too low for the theory, or from a molecule that the method binds by under 3kT. They haven't been checked against measurements, and aren't rates of growth or etching.", "tables": [{"of": "From the path's start over the saddle. The molecule can desorb instead, so this doesn't rank gases by how readily they react. The products lie above this saddle, so the whole step can be far slower.", "rates": [{"celsius": 150, "log10_per_second": {"r²SCAN+rVV10": 6.4, "HSE06-D3(BJ)": 6.1, "rev-vdW-DF2": 6.8, "RPBE": 6.0, "ωB97M-V": 5.8}, "spread_in_decades": 1.0}, {"celsius": 250, "log10_per_second": {"r²SCAN+rVV10": 7.7, "HSE06-D3(BJ)": 7.4, "rev-vdW-DF2": 8.0, "RPBE": 7.4, "ωB97M-V": 7.2}, "spread_in_decades": 0.8}, {"celsius": 350, "log10_per_second": {"r²SCAN+rVV10": 8.5, "HSE06-D3(BJ)": 8.3, "rev-vdW-DF2": 8.8, "RPBE": 8.3, "ωB97M-V": 8.1}, "spread_in_decades": 0.7}]}, {"of": "Backwards from the path's end over the saddle. The molecule can desorb instead, so this doesn't rank gases by how readily they react.", "rates": [{"celsius": 150, "log10_per_second": {"r²SCAN+rVV10": 10.5, "HSE06-D3(BJ)": 10.3, "rev-vdW-DF2": 11.0, "RPBE": null, "ωB97M-V": 9.9}, "spread_in_decades": 1.1}, {"celsius": 250, "log10_per_second": {"r²SCAN+rVV10": 10.8, "HSE06-D3(BJ)": 10.7, "rev-vdW-DF2": 11.3, "RPBE": null, "ωB97M-V": 10.4}, "spread_in_decades": 0.9}, {"celsius": 350, "log10_per_second": {"r²SCAN+rVV10": 11.1, "HSE06-D3(BJ)": 11.0, "rev-vdW-DF2": 11.4, "RPBE": null, "ωB97M-V": 10.7}, "spread_in_decades": 0.7}]}]}, "states": {"about": "All of these are r²SCAN+rVV10's, unless a key names another method. An atom's number is its place in the cell, and a bonded neighbour is any atom within about 1.3 times the sum of the covalent radii, which at a saddle can be a mere contact. Energies count from the surface before the step, with any arriving gas far away. An imaginary wavenumber is from DFT's curvature along a direction that the optimiser's model gave, so its size is a lower limit. Stiff vibrations are the harmonic ones above 1300 cm⁻¹, of the atoms around the reacting bonds alone. A slab's gap and edges are those of the whole thin slab at its k-points, surface states and underside included, so they aren't the material's own. Where a molecule has no bound empty level, its LUMO is a state of its box. The dipole is the whole cell's, and is positive where its positive end is on top.", "in_order": [{"state": "the surface before the step", "is": "a minimum", "lengths_Å": {"F143–Zr25": 1.88}, "bonded_neighbours_Å": {"Zr25": "F143 1.88, F133 2.02, F110 2.03, F119 2.04, F124 2.05, F116 2.12", "F143": "Zr25 1.88"}, "bader_charges_e": {"Zr25": 2.88, "F143": -0.65}, "gap_eV": {"r²SCAN+rVV10": 5.56, "HSE06-D3(BJ)": 7.06}, "band_edges_from_the_vacuum_eV": {"r²SCAN+rVV10": {"highest_filled": -10.82, "lowest_empty": -5.26}, "HSE06-D3(BJ)": {"highest_filled": -11.98, "lowest_empty": -4.92}}, "dipole_e_Å": 0.01}, {"state": "the arriving gas", "is": "a molecule of C₅H₈O₂", "lengths_Å": {"H161–O168": 1.03}, "stiff_vibrations_per_cm": [1336, 1555, 1634, 2609], "bonded_neighbours_Å": {"H161": "O168 1.03", "O162": "C163 1.25", "O168": "H161 1.03, C166 1.31"}, "bader_charges_e": {"H161": 0.64, "O162": -1.2, "O168": -1.2}, "homo_lumo_gap_eV": {"r²SCAN+rVV10": 4.08, "HSE06-D3(BJ)": 4.96}}, {"state": "the path's start", "is": "a minimum", "energy_eV": -1.93, "lengths_Å": {"O162–Zr25": 2.11, "H161–F143": 2.77, "H161–O168": 1.0, "F143–Zr25": 1.9}, "stiff_vibrations_per_cm": [1330, 1504, 1549, 3095], "bonded_neighbours_Å": {"Zr25": "F143 1.90, F110 2.10, F119 2.10, F133 2.14, F124 2.17, F116 2.19, O162 2.11, O168 2.44", "F143": "Zr25 1.90", "H161": "O168 1.00", "O162": "C163 1.27, Zr25 2.11", "O168": "H161 1.00, C166 1.33, Zr25 2.44"}, "bader_charges_e": {"Zr25": 2.88, "F143": -0.67, "H161": 0.68, "O162": -1.24, "O168": -1.23, "sum over the atoms from the gas": 0.19}, "gap_eV": {"r²SCAN+rVV10": 3.51, "HSE06-D3(BJ)": 4.41}, "dipole_e_Å": 1.28, "other_bonds_since_the_reactants": "Zr25–O168 formed"}, {"state": "the saddle", "is": "a saddle", "energy_eV": -1.29, "lengths_Å": {"O162–Zr25": 2.17, "H161–F143": 1.25, "H161–O168": 1.12, "F143–Zr25": 2.14}, "angles_deg": {"F143–Zr25–O162": 122, "O168–H161–F143": 134, "Zr25–F143–H161": 83}, "imaginary_wavenumber_per_cm": 587, "stiff_vibrations_per_cm": [1354, 1553, 1986], "bonded_neighbours_Å": {"Zr25": "F110 2.07, F116 2.07, F119 2.09, F133 2.11, F124 2.12, F143 2.14, O162 2.17, O168 2.20, H161 2.35", "F143": "H161 1.25, Zr25 2.14", "H161": "O168 1.12, F143 1.25, Zr25 2.35", "O162": "C163 1.26, Zr25 2.17", "O168": "H161 1.12, C166 1.33, Zr25 2.20"}, "bader_charges_e": {"Zr25": 2.89, "F143": -0.72, "H161": 0.69, "O162": -1.23, "O168": -1.26}, "gap_eV": {"r²SCAN+rVV10": 3.53, "HSE06-D3(BJ)": 4.45}, "dipole_e_Å": 1.34}, {"state": "the path's end", "is": "a minimum", "energy_eV": -1.51, "lengths_Å": {"O162–Zr25": 2.14, "H161–F143": 0.95, "H161–O168": 1.78, "F143–Zr25": 2.45}, "stiff_vibrations_per_cm": [1338, 1528, 3612], "bonded_neighbours_Å": {"Zr25": "F110 2.07, F116 2.07, F119 2.09, F133 2.11, F124 2.14, F143 2.45, O168 2.08, O162 2.14", "F143": "H161 0.95, Zr25 2.45", "H161": "F143 0.95", "O162": "C163 1.27, Zr25 2.14", "O168": "C166 1.31, Zr25 2.08"}, "bader_charges_e": {"Zr25": 2.87, "F143": -0.74, "H161": 0.75, "O162": -1.23, "O168": -1.25}, "gap_eV": {"r²SCAN+rVV10": 3.09, "HSE06-D3(BJ)": 3.96}, "dipole_e_Å": 1.16, "other_bonds_since_the_reactants": "Zr25–O168 formed"}, {"state": "the surface after the step", "is": "a minimum", "lengths_Å": {"O162–Zr25": 2.12}, "stiff_vibrations_per_cm": [1328, 1521], "bonded_neighbours_Å": {"Zr25": "O168 2.01, O162 2.12, F116 2.06, F110 2.08, F133 2.09, F119 2.09, F124 2.12", "O162": "C163 1.28, Zr25 2.12", "O168": "C166 1.30, Zr25 2.01"}, "bader_charges_e": {"Zr25": 2.86, "O162": -1.23, "O168": -1.23}, "gap_eV": {"r²SCAN+rVV10": 3.02, "HSE06-D3(BJ)": 3.88}, "band_edges_from_the_vacuum_eV": {"r²SCAN+rVV10": {"highest_filled": -7.05, "lowest_empty": -4.03}, "HSE06-D3(BJ)": {"highest_filled": -7.56, "lowest_empty": -3.68}}, "dipole_e_Å": 1.06, "other_bonds_since_the_reactants": "Zr25–O168 formed"}, {"state": "the leaving gas", "is": "a molecule of HF", "lengths_Å": {"H161–F143": 0.92}, "stiff_vibrations_per_cm": [4093], "bonded_neighbours_Å": {"F143": "H161 0.92", "H161": "F143 0.92"}, "bader_charges_e": {"F143": -0.72, "H161": 0.72}, "homo_lumo_gap_eV": {"r²SCAN+rVV10": 9.74, "HSE06-D3(BJ)": 10.74}}]}, "structures": {"about": "Positions in Å of the reacting groups and the atoms that hold them, with the vacuum along +z. The minima and saddles are r²SCAN+rVV10's. The slab is periodic in its plane, so two bonded atoms may be printed a cell apart.", "the path's start": "Zr25 15.17 11.79 18.03; F110 17.12 11.01 18.09; F116 16.09 12.93 16.41; F119 13.24 11.68 17.21; F124 15.30 10.50 16.30; F133 14.37 13.78 18.04; F143 14.74 10.12 18.84; H161 12.70 11.81 19.64; O162 16.19 12.79 19.60; C163 15.99 13.55 20.59; C164 17.16 14.35 21.05; C165 14.74 13.68 21.24; C166 13.59 13.04 20.87; C167 12.27 13.26 21.51; O168 13.61 12.15 19.87; H169 18.08 13.78 20.92; H170 17.05 14.69 22.08; H171 17.23 15.23 20.41; H172 14.67 14.37 22.06; H173 11.61 13.74 20.78; H174 12.37 13.90 22.38; H175 11.82 12.31 21.79", "the saddle": "Zr25 15.20 11.86 17.92; F110 16.99 10.88 18.25; F116 15.99 12.87 16.28; F119 13.27 11.66 17.16; F124 15.31 10.45 16.34; F133 14.20 13.72 18.07; F143 14.49 10.03 18.78; H161 14.27 10.76 19.77; O162 16.50 13.23 18.99; C163 16.50 13.81 20.11; C164 17.56 14.82 20.35; C165 15.58 13.51 21.17; C166 14.65 12.52 21.12; C167 13.76 12.13 22.23; O168 14.46 11.85 19.99; H169 18.52 14.30 20.44; H170 17.38 15.42 21.24; H171 17.65 15.47 19.48; H172 15.67 14.08 22.08; H173 12.72 12.26 21.92; H174 13.95 12.72 23.12; H175 13.90 11.07 22.47", "the path's end": "Zr25 15.22 11.88 17.93; F110 16.95 10.81 18.29; F116 15.99 12.88 16.28; F119 13.26 11.60 17.26; F124 15.30 10.45 16.34; F133 14.21 13.73 18.06; F143 14.50 9.65 18.67; H161 14.20 10.01 19.49; O162 16.55 13.21 18.94; C163 16.48 13.80 20.07; C164 17.54 14.80 20.36; C165 15.48 13.53 21.03; C166 14.55 12.52 20.91; C167 13.52 12.25 21.94; O168 14.52 11.72 19.88; H169 18.52 14.31 20.32; H170 17.40 15.29 21.32; H171 17.54 15.56 19.57; H172 15.47 14.13 21.92; H173 12.53 12.34 21.48; H174 13.59 12.93 22.78; H175 13.61 11.22 22.30"}, "notes_on_the_results": {"doubts": ["This path leaves the surface 0.10 eV above its lowest form, so its reaction energy, and any rise to its products, overstate what the exchange has to cost."]}, "run_times": ["search for a molecule's low forms with the learned potential OrbMol-v2, 2 runs (2 to 15 atoms): 16 to 105 s each on 8 vCPUs (AMD EPYC).", "search for the step's paths with the learned potential PET-MAD and D3(BJ) (175 atoms): 11,435 s on 16 vCPUs (AMD EPYC).", "r²SCAN+rVV10 relaxation, with the learned potential PET-MAD choosing the steps, 10 runs (160 to 175 atoms): 44 to 274 s each on 16 vCPUs (AMD EPYC).", "r²SCAN+rVV10 single point, with a search for lower electronic states, 13 runs (160 to 175 atoms): 111 to 482 s each on 16 vCPUs (AMD EPYC).", "r²SCAN+rVV10 relaxation of a molecule in the DFT code, with the learned potential PET-MAD choosing the steps, 3 runs (2 to 15 atoms): 15 to 29 s each on 8 vCPUs (AMD EPYC).", "r²SCAN+rVV10 single point of a molecule in the DFT code, with a search for lower electronic states, 5 runs (2 to 15 atoms): 14 to 48 s each on 8 vCPUs (AMD EPYC).", "r²SCAN+rVV10 search for saddles and their ends in the DFT code, with the learned potential PET-MAD choosing the steps (175 atoms): 1,775 s on 16 vCPUs (AMD EPYC).", "rev-vdW-DF2 single point of a molecule in the DFT code, with a search for lower electronic states, 4 runs (2 to 15 atoms): 14 to 31 s each on 8 vCPUs (AMD EPYC).", "RPBE single point of a molecule in the DFT code, with a search for lower electronic states, 4 runs (2 to 15 atoms): 8 to 18 s each on 8 vCPUs (AMD EPYC).", "HSE06-D3(BJ) single point of a molecule in the DFT code, with a search for lower electronic states, 3 runs (2 to 15 atoms): 13 to 35 s each on 8 vCPUs (AMD EPYC).", "ωB97M-V single point of a molecule in the DFT code, with a search for lower electronic states, 3 runs (2 to 15 atoms): 36 to 111 s each on 8 vCPUs (AMD EPYC).", "rev-vdW-DF2 single point, with a search for lower electronic states, 3 runs (160 to 173 atoms): 52 to 76 s each on 16 vCPUs (AMD EPYC).", "RPBE single point, with a search for lower electronic states, 3 runs (160 to 173 atoms): 42 to 59 s each on 16 vCPUs (AMD EPYC).", "HSE06-D3(BJ) single point, with a search for lower electronic states, 3 runs (160 to 173 atoms): 20 to 28 s each on one H200.", "ωB97M-V single point, with a search for lower electronic states, 3 runs (160 to 173 atoms): 55 to 75 s each on one H200.", "rev-vdW-DF2 single points on 4 structures in the DFT code, with a search for lower electronic states (175 atoms): 460 s on 16 vCPUs (AMD EPYC).", "RPBE single points on 4 structures in the DFT code, with a search for lower electronic states (175 atoms): 348 s on 16 vCPUs (AMD EPYC).", "HSE06-D3(BJ) single points on 4 structures in the DFT code, with a search for lower electronic states (175 atoms): 89 s on one H200.", "ωB97M-V single points on 4 structures in the DFT code, with a search for lower electronic states (175 atoms): 292 s on one H100.", "r²SCAN+rVV10 force constants by finite differences in the DFT code, 5 runs (160 to 175 atoms): 465 to 1,419 s each on 16 vCPUs (AMD EPYC).", "r²SCAN+rVV10 force constants by finite differences in the DFT code, 2 runs (2 to 15 atoms): 41 to 205 s each on 8 vCPUs (AMD EPYC).", "search for bound states with the learned potential PET-MAD and D3(BJ) (175 atoms): 706 s on 16 vCPUs (AMD EPYC).", "search for low forms with the learned potential PET-MAD and D3(BJ) (173 atoms): 2,423 s on 16 vCPUs (Intel Xeon).", "r²SCAN+rVV10 relaxation of a molecule in the DFT code, with the learned potential OrbMol-v2 choosing the steps, 2 runs (2 to 15 atoms): 12 to 28 s each on 16 vCPUs (AMD EPYC).", "HSE06-D3(BJ) single point of a molecule in the DFT code, with a search for lower electronic states (15 atoms): 13 s on one H200.", "ωB97M-V single point of a molecule in the DFT code, with a search for lower electronic states (15 atoms): 21 s on one H200."]}